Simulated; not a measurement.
{"formula": "VRh", "space_group": "Cmmm", "property": "shifts of the vibrations at Γ with pressure", "method": {"name": "harmonic modes at Γ, from force constants by displacements in r²SCAN, in cells with 2% less and more volume, with the shape and atoms relaxed, in the same magnetic order", "program": "The DFT code, with our own scripts for the modes and their slopes", "known_error": "In our only test on a metal, Sb, the slope was nearly twice the measured one, while in 14 insulators without moments, half of 62 measured slopes, all under 10 cm⁻¹ per GPa, were met within 0.4."}, "notes": ["A Grüneisen parameter is −d ln ν/d ln V, and a slope is that times the frequency over the bulk modulus, both at zero pressure and 0 K.", "In our tests, two codes' Grüneisen parameters differed by up to 0.15 for lines above 170 cm⁻¹, and mostly by up to 0.4 for those from 90 to 150, and none under 90 was compared. For a line near 90 cm⁻¹ that pressure softens fast, they were −5.9 and −4.4.", "The k-points can move a metal's low modes far: in our tests a denser mesh raised one by half in one metal, and made a large imaginary one real in another."], "caution": "Some of these results are doubtful; see the notes after them.", "values": {"highest_mode_slope_cm-1_per_GPa": 3.0, "highest_mode_gruneisen_parameter": 2.38, "least_gruneisen_parameter_of_modes_from_50_cm-1": 1.8, "modes": [{"frequency_cm-1": 140, "symmetry": "B3g", "allowed_in": "Raman", "gruneisen_parameter": 1.8, "slope_cm-1_per_GPa": 1.1, "kinetic_energy_and_motion": "Rh 100%"}, {"frequency_cm-1": 162, "symmetry": "B2g", "allowed_in": "Raman", "gruneisen_parameter": 2.7, "slope_cm-1_per_GPa": 2.0, "kinetic_energy_and_motion": "V 100%"}, {"frequency_cm-1": 167, "symmetry": "B1g", "allowed_in": "Raman", "gruneisen_parameter": 1.8, "slope_cm-1_per_GPa": 1.3, "kinetic_energy_and_motion": "Rh 76%, V 24%"}, {"frequency_cm-1": 175, "symmetry": "Ag", "allowed_in": "Raman", "gruneisen_parameter": 2.25, "slope_cm-1_per_GPa": 1.8, "kinetic_energy_and_motion": "Rh 96%"}, {"frequency_cm-1": 199, "symmetry": "B1u", "allowed_in": "infrared", "gruneisen_parameter": 2.3, "slope_cm-1_per_GPa": 2.0, "kinetic_energy_and_motion": "V 67%, Rh 33%"}, {"frequency_cm-1": 204, "symmetry": "B3u", "allowed_in": "infrared", "gruneisen_parameter": 2.65, "slope_cm-1_per_GPa": 2.4, "kinetic_energy_and_motion": "V 67%, Rh 33%"}, {"frequency_cm-1": 237, "symmetry": "B2u", "allowed_in": "infrared", "gruneisen_parameter": 2.37, "slope_cm-1_per_GPa": 2.5, "kinetic_energy_and_motion": "V 67%, Rh 33%"}, {"frequency_cm-1": 270, "symmetry": "B1g", "allowed_in": "Raman", "gruneisen_parameter": 2.54, "slope_cm-1_per_GPa": 3.1, "kinetic_energy_and_motion": "V 76%, Rh 24%"}, {"frequency_cm-1": 281, "symmetry": "Ag", "allowed_in": "Raman", "gruneisen_parameter": 2.38, "slope_cm-1_per_GPa": 3.0, "kinetic_energy_and_motion": "V 96%"}], "bulk_modulus_GPa": 223, "percent_change_of_axes_for_1_percent_of_volume": {"a": 0.32, "b": 0.32, "c": 0.35}}, "structure": {"cell": {"a": 5.744, "b": 6.7, "c": 2.793}, "sites": [["V", "4g", 0.2055, 0, 0], ["Rh", "4j", 0, 0.2836, 0.5]], "relaxed_in": "r²SCAN", "starting_structure": "a calculated one from the Materials Project"}, "ground_state": {"method": "r²SCAN", "program": "dft", "energy_above_hull_meV_per_atom": 0, "magnetic_order": "antiferromagnetic", "kind_of_order_is_decided_in_this_method": false}, "notes_on_the_results": {"notes": ["If it's really a metal, free electrons largely hide the infrared lines.", "A separate calculation of its harmonic spectrum, by frozen waves, found no imaginary mode at its own wavevectors.", "The remaining notes are on the crystal's structure and ground state.", "The magnetic order is undecided, since the lowest states are too close to rank with confidence. DFT often gives a metal weak moments that the real one lacks, so this one's may not be real."]}, "run_times": {"this_property": ["r²SCAN relaxation in a fixed cell, 7 runs (4 atoms, 4,000 k-points, spin-polarised): from 22 s (1 step) to 55 s (4 steps) on 16 vCPUs (AMD EPYC), summing to 4.8 min.", "r²SCAN finite-difference Γ-point phonons with their ground state, 3 runs (4 atoms, 3,744 k-points, spin-polarised): 9.1 to 11 min each on 16 vCPUs (AMD EPYC), summing to 30 min.", "Together these used 9.3 vCPU-hours."]}}